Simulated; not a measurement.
{"formula": "C8HCsN4O2", "space_group": "P-1", "property": "effective masses", "method": {"name": "r²SCAN+rVV10 without spin–orbit coupling or phonons, as the bare bands' conductivity masses, averaged over each edge's carriers at 300 K", "program": "The DFT code and BoltzTraP2 26.3.1"}, "notes": ["A carrier's mass is the harmonic mean over directions.", "The distance to the next band is the least at one k-point, among the states within 0.1 eV of the edge.", "A density-of-states mass gives the effective density of states at 300 K, and can lie under the conductivity mass where a band isn't parabolic.", "Values are capped at 50 mₑ. A heavier mass is only rough, and the interpolation's noise can make it far too light.", "Coordinates of k are in the reciprocal axes of the conventional cell.", "The remaining notes are on the crystal's structure and ground state.", "The gap in r²SCAN+rVV10 is typically 20 to 30% too narrow, by our tests."], "caution": "Some of these results are doubtful; see the notes after them.", "structure": {"cell": {"a": 5.764, "b": 9.14, "c": 9.447, "alpha": 111.22, "beta": 89.5, "gamma": 101.67}, "sites": [["Cs", "2i", 0.1181, 0.2827, 0.0066], ["C", "2i", 0.2065, 0.3638, 0.456], ["C", "2i", 0.2571, 0.9293, 0.5864], ["C", "2i", 0.2931, 0.7377, 0.3568], ["C", "2i", 0.3514, 0.4683, 0.719], ["C", "2i", 0.3652, 0.3637, 0.5685], ["C", "2i", 0.4191, 0.0887, 0.2519], ["C", "2i", 0.446, 0.8552, 0.6095], ["C", "2i", 0.4753, 0.7378, 0.4712], ["O", "2i", 0.1843, 0.0422, 0.678], ["O", "2i", 0.2601, 0.6543, 0.2225], ["N", "2i", 0.0792, 0.3617, 0.3605], ["N", "2i", 0.171, 0.8529, 0.435], ["N", "2i", 0.3044, 0.0368, 0.1374], ["N", "2i", 0.3302, 0.5544, 0.8413], ["H", "2i", 0.0409, 0.8867, 0.3871]], "relaxed_in": "r²SCAN+rVV10", "starting_structure": "a measured one from the Crystallography Open Database"}, "values": {"electron_mass_mₑ": 17, "electron_masses_by_direction_mₑ": {"at 22° from [1−10]": 7.7, "at 4° from [110]": 22, "normal to the ab plane": "over 50"}, "electron_density_of_states_mass_mₑ": 10, "effective_density_of_conduction_states_at_300_K_per_cm3": 8.4e+20, "conduction_bottom_at": "Γ", "distance_to_the_next_conduction_band_eV": 0.03, "hole_mass_mₑ": 3.1, "hole_masses_by_direction_mₑ": {"along a": 1.2, "at 11° from b": 13, "normal to the ab plane": 31}, "hole_density_of_states_mass_mₑ": 5.4, "effective_density_of_valence_states_at_300_K_per_cm3": 3.2e+20, "valence_top_at": "zone-boundary point k = (0, 0.5, −0.5)", "distance_to_the_next_valence_band_eV": 0.01}, "ground_state": {"method": "r²SCAN+rVV10", "program": "dft", "energy_above_hull_meV_per_atom": 283, "magnetic_order": "none"}, "notes_on_the_results": {"notes": ["Electrons, whose edge lies at Γ: 7.72 mₑ at 22° from [1−10], 22.0 at 4° from [110] and 220 normal to the ab plane, with a harmonic mean of 16.7. Their density-of-states mass, with all bands and valleys, is 10.4 mₑ. At the edge's own wavevector, the next band lies 0.13 eV higher. Among the states within 0.1 eV of the edge, that vertical distance falls to about 0.03 eV."], "on_the_method": {"known_error": "We have no test on bands as narrow as its electrons' and holes', whose masses depend strongly on the functional, and whose real carriers often hop as small polarons."}}, "run_times": {"this_property": ["r²SCAN+rVV10 single point with band energies, 6 runs (32 atoms, 24 k-points): from 7 s (bands at 1 k-point) to 46 s (bands at 320 k-points) on 16 vCPUs (AMD EPYC), summing to 2.8 min.", "BoltzTraP2, band interpolation and Boltzmann transport (32 atoms, 4 bands, 591 irreducible k-points): 5 s on 4 vCPUs (AMD EPYC).", "Together these used 45 vCPU-minutes."]}}